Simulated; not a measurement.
{"formula": "Ba(OH)Cl", "space_group": "Pnma", "property": "Bader charges", "method": {"name": "r²SCAN, with Bader's analysis of the density", "program": "our DFT code", "known_error": "In our tests on over 100 crystals, our DFT code's and VASP's mean charges of an element differed by 0.01 e in the median, and by about 0.3 e at most, in perchlorates, where our DFT code's match a calculation with all the electrons."}, "notes": ["A Bader charge is not an oxidation state: in a salt it's usually smaller, and in an alloy it also counts how the atoms share the space.", "Our own script averages the atoms' charges, and gives any maximum of the density on a bond between two like atoms of a non-metal or metalloid to those atoms.", "The remaining notes are on the crystal's structure and ground state.", "The gap in r²SCAN is typically 20 to 30% too narrow, by our tests."], "values": {"mean_charges_e": {"Ba": 1.63, "O": -1.34, "H": 0.53, "Cl": -0.81}, "mean_basin_volumes_Å3": {"Ba": 24.6, "O": 16.3, "H": 2.4, "Cl": 29.3}}, "structure": {"cell": {"a": 7.398, "b": 4.709, "c": 8.342}, "sites": [["Ba", "4c", 0.1886, 0.25, 0.1102], ["O", "4c", 0.3369, 0.25, 0.4281], ["H", "4c", 0.2106, 0.25, 0.4577], ["Cl", "4c", 0.493, 0.25, 0.8303]], "relaxed_in": "r²SCAN", "starting_structure": "a calculated one from the Materials Project"}, "ground_state": {"method": "r²SCAN", "program": "our DFT code", "energy_above_hull_meV_per_atom": 0, "magnetic_order": "none"}, "run_times": {"this_property": ["Our DFT code, r²SCAN single point with Bader charges (16 atoms, 144 k-points): 18 s on 4 vCPUs (AMD EPYC)."]}}